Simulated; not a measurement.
{"formula": "BaTeF6", "space_group": "C2/m", "property": "phonon spectrum", "method": {"name": "harmonic phonons by finite displacements in r²SCAN", "program": "Our DFT code for the forces and phonopy 4.13 for the dynamical matrices, with our own scripts for the force constants, their interpolation and the sums", "known_error": "In our tests of r²SCAN, 11 of 136 crystals with a measured structure had an imaginary mode, and in 7 crystals whose lowest mode was at 20i to 73i cm⁻¹, VASP's lay within 9 cm⁻¹ of it. Those tests had phonopy's usual interpolation, and not this one, which hasn't been tested against measurement. It's least sure for the softest sound waves, which it can make too stiff or too soft, above all in layers, chains or molecules."}, "notes": ["The force constants are from frozen waves at 6 distinct wavevectors, on a superlattice that is at least 13 Å across.", "The LO–TO splitting is from Born charges and ε∞ found by perturbation theory in our DFT code with r²SCAN.", "The zone's boundary is listed only where a wave doubles the cell.", "A negative frequency is an imaginary one.", "Wavevectors q are in the reciprocal axes of the conventional cell.", "The values leave out spin–orbit coupling.", "The remaining notes are on the crystal's structure and ground state.", "The gap of a halide in r²SCAN is typically 25 to 35% too narrow, by our tests.", "With spin–orbit coupling a gap in r²SCAN is usually too narrow, so it needn't be nearer the real one than the gap without."], "caution": "Some of these results are doubtful; see the notes after them.", "values": {"has_imaginary_modes": true, "most_imaginary_frequency_cm-1": -104, "most_imaginary_at": "q = (1, 0, 0)", "highest_frequency_cm-1": 548, "optical_frequencies_at_gamma_cm-1": [-75, -74, -74, 11, 22, 34, 94, 95, 96, 129, 132, 132, 168, 169, 170, 311, 311, 311, 402, 402, 548], "frequencies_at_zone_boundary_cm-1": {"q = (1, 0, 0)": [-104, -95, -94, 12, 19, 19, 38, 54, 59, 99, 100, 104, 130, 134, 135, 151, 153, 173, 327, 327, 354, 402, 460, 542], "q = (1/2, 1/2, 1/2)": [-104, -95, -95, 19, 20, 29, 39, 53, 57, 99, 101, 103, 131, 134, 134, 150, 152, 175, 326, 326, 354, 402, 461, 542], "q = (1, 0, 1/2)": [-82, -76, 26, 32, 32, 37, 87, 90, 99, 99, 104, 112, 114, 118, 133, 158, 159, 176, 322, 325, 395, 395, 479, 542], "q = (0, 0, 1/2)": [-82, -76, 26, 32, 32, 37, 85, 93, 98, 101, 101, 111, 113, 118, 134, 158, 159, 176, 322, 325, 395, 395, 479, 542], "q = (1/2, 1/2, 0)": [-81, -77, 27, 30, 32, 36, 87, 93, 96, 100, 103, 109, 114, 117, 136, 158, 160, 175, 323, 324, 395, 395, 480, 542]}, "dispersion_cm-1": {"(ζ, 0, 0)": {"ζ = 0": [-74, -74, -57, 0, 0, 0, 11, 22, 34, 94, 96, 96, 129, 132, 164, 168, 169, 170, 311, 311, 402, 402, 478, 548], "ζ = 1/4*": [-75, -74, -53, 7, 7, 11, 24, 28, 59, 95, 98, 98, 131, 134, 152, 167, 168, 169, 315, 315, 393, 403, 481, 547], "ζ = 1/2*": [-81, -80, -59, 10, 13, 14, 40, 41, 89, 97, 100, 109, 119, 133, 136, 161, 163, 171, 322, 322, 373, 403, 480, 545], "ζ = 3/4*": [-91, -89, -84, 12, 17, 18, 49, 51, 69, 98, 100, 103, 129, 132, 135, 154, 156, 173, 326, 326, 357, 402, 469, 543], "ζ = 1": [-104, -95, -94, 12, 19, 19, 38, 54, 59, 99, 100, 104, 130, 134, 135, 151, 153, 173, 327, 327, 354, 402, 460, 542]}, "(0, ζ, 0)": {"ζ = 0": [-75, -74, -56, 0, 0, 0, 11, 22, 34, 95, 96, 96, 129, 132, 164, 168, 169, 170, 311, 311, 402, 402, 479, 548], "ζ = 1/4*": [-78, -75, -41, 11, 23, 26, 28, 51, 62, 95, 99, 101, 124, 135, 150, 167, 168, 169, 313, 318, 397, 398, 480, 546], "ζ = 1/2*": [-85, -81, -35, 25, 31, 39, 41, 94, 96, 96, 104, 105, 115, 126, 139, 161, 163, 165, 320, 335, 377, 392, 479, 542], "ζ = 3/4*": [-96, -89, -66, 23, 35, 47, 49, 59, 65, 99, 101, 108, 125, 136, 137, 155, 156, 168, 326, 343, 348, 395, 469, 541], "ζ = 1": [-104, -95, -94, 12, 19, 19, 38, 54, 59, 99, 100, 104, 130, 134, 135, 151, 153, 173, 327, 327, 354, 402, 460, 542]}, "(0, 0, ζ)": {"ζ = 0": [-75, -74, -57, 0, 0, 0, 11, 22, 34, 94, 95, 96, 131, 132, 163, 168, 169, 170, 311, 311, 402, 402, 478, 548], "ζ = 1/8*": [-75, -74, -48, 10, 12, 18, 23, 30, 46, 95, 97, 97, 130, 131, 158, 167, 168, 173, 312, 313, 401, 401, 478, 547], "ζ = 1/4*": [-78, -74, -25, 19, 22, 29, 49, 50, 72, 94, 100, 102, 127, 128, 150, 164, 164, 176, 316, 317, 398, 399, 478, 545], "ζ = 3/8*": [-81, -75, 24, 24, 29, 35, 73, 75, 94, 99, 103, 108, 119, 120, 141, 160, 160, 176, 320, 322, 396, 396, 479, 543], "ζ = 1/2": [-82, -76, 26, 32, 32, 37, 85, 93, 98, 101, 101, 111, 113, 118, 134, 158, 159, 176, 322, 325, 395, 395, 479, 542]}}, "density_of_states": {"bin_width_cm-1": 40, "percent_of_modes": [12, 10, 18, 15, 8, 0, 0, 1, 8, 6, 1, 4, 0, 4], "percent_imaginary": 12.3}, "mean_frequency_cm-1": null, "zero_point_energy_meV_per_atom": null, "vibrational_entropy_J_per_K_mol_atoms": null, "isochoric_heat_capacity_J_per_K_mol_atoms": null}, "structure": {"cell": {"a": 11.41, "b": 6.616, "c": 6.585, "beta": 125.24}, "sites": [["Ba", "2a", 0, 0, 0], ["Te", "2d", 0, 0.5, 0.5], ["F", "4i", 0.2779, 0, 0.2476], ["F", "8j", 0.0151, 0.2776, 0.293]], "relaxed_in": "r²SCAN", "starting_structure": "a calculated one from the Alexandria database"}, "ground_state": {"method": "r²SCAN", "program": "our DFT code", "energy_above_hull_meV_per_atom": 149, "magnetic_order": "none"}, "notes_on_the_results": {"notes": ["For the interpolation, each force constant, apart from the dipoles' part, which is summed by Ewald's method, is shared among its pair's periodic images, with weights that fall as the seventh power of their distance, and the shares are then adjusted to meet Born and Huang's conditions of rotational invariance and zero stress. That leaves the modes at the superlattice's own wavevectors as they were calculated.", "There are imaginary modes at 6 of the 6 wavevectors that were calculated. The lowest calculated mode is 104i cm⁻¹ at the zone-boundary point q = (1, 0, 0). It has 94% of its kinetic energy on F. F moves furthest. So the crystal would distort at 0 K, unless zero-point motion prevents it. Heat can make such a structure stable, which harmonic phonons can't show.", "The optical frequencies at Γ are without the shift of the longitudinal modes, which takes none above the highest.", "The sums over the modes don't count as values, since they need every mode to be real. With every imaginary mode, which is 12.3% of all, taken as a real one of the same size, the sums over the zone give a mean frequency of 172 cm⁻¹, a zero-point energy of 32.0 meV per atom, and at 298 K an entropy of 39.9 and a heat capacity of 22.9 J/(K·mol of atoms). The lowest gap in the spectrum runs from 176 to 311 cm⁻¹.", "The dispersion's lines are in the reciprocal axes of the conventional cell, and run from Γ up to the wave that doubles the primitive cell. A point with * is interpolated, which is least sure for the lowest branches, and can make a real mode imaginary, or an imaginary one real. At ζ = 0 the longitudinal modes have their shift for that direction.", "The remaining notes are on the crystal's structure and ground state.", "Started from a learned potential's guess instead, DFT relaxes the crystal into another form, with space group R-3m and 16.03 Å³ per atom, which is 43 meV per atom lower.", "The crystal lies 149 meV per atom above another structure of this formula, one built by analogy with a form of PbTeF₆, in space group P2_1/c.", "Another structure of this formula, a measured one (COD 1521201) in space group Fdd2, lies 147 meV per atom below the crystal."]}, "run_times": {"this_property": ["Our DFT code, r²SCAN single point, 69 runs: from 16 s (8 atoms, 48 k-points) to 51 s (16 atoms, 24 k-points) on 4 vCPUs (Intel Xeon), summing to 38 min.", "Our DFT code, r²SCAN DFPT permittivity and Born charges with their ground state (8 atoms, 48 k-points, further k-points of its own for the field's response): 5 s on 16 vCPUs (AMD EPYC).", "phonopy, phonon spectrum and thermal properties from given force constants (8 atoms): 3 s on 4 vCPUs (Intel Xeon).", "phonopy, phonon spectrum and thermal properties from given force constants (8 atoms): 11 s on 1 vCPU (Intel Xeon).", "phonopy, phonon density of states from given force constants (8 atoms): 4 s on 1 vCPU (Intel Xeon).", "phonopy, phonon dispersion from given force constants (8 atoms): 1 s on 1 vCPU (Intel Xeon).", "Together these used 2.6 vCPU-hours."]}}